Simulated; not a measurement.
{"formula": "YScCr2O6", "space_group": "R3", "property": "infrared spectrum", "method": {"name": "r²SCAN+U (U = 1 eV on Cr), from the harmonic vibrations at Γ and the Born charges, with those charges from Berry phases, and with the electronic permittivity in HSE06", "program": "dft", "known_error": "In our tests of r²SCAN on 200 measured infrared and Raman lines of 41 crystals, half of the frequencies were within 1.6% and nine in ten within 7%, soft ones worst, but no intensity was compared with a measurement; none of those tests was on a magnet."}, "notes": ["By symmetry, the optical modes are 9A + 9E, seen in both Raman and infrared spectra.", "Only a few kinds of bond are examined in naming a mode's motion, so it may also stretch others.", "The lines are at their harmonic, transverse frequencies. Stability away from Γ wasn't calculated. Intensities are areas, averaged over directions and for a mole of the formula as it's written. A relative one has the largest as 100. Brackets give the direction of the field that is absorbed. Only the main shares of the kinetic energy are given.", "The remaining notes are on the crystal's structure and ground state.", "In our tests on oxides, the gap in r²SCAN with a U missed measured ones by 0.5 eV on average, and was about as often too wide as too narrow.", "r²SCAN+U can choose the wrong magnetic order, or give one to a crystal that really has none."], "caution": "Some of these results are doubtful; see the notes after them.", "values": {"infrared_active_lines": 18, "strongest_line_cm-1": 462, "its_intensity_km_per_mol": 4085, "total_intensity_km_per_mol": 9484, "highest_polar_longitudinal_frequency_cm-1": 737, "lines": [{"frequency_cm-1": 173, "symmetry": "A (∥ c)", "relative_intensity": 4, "raman_active": true, "kinetic_energy": "Y 70%"}, {"frequency_cm-1": 208, "symmetry": "E (⊥ c)", "relative_intensity": 6, "raman_active": true, "kinetic_energy": "Y 58%, O 25%"}, {"frequency_cm-1": 255, "symmetry": "A (∥ c)", "relative_intensity": 8, "raman_active": true, "kinetic_energy": "Sc 63%, Cr 28%"}, {"frequency_cm-1": 277, "symmetry": "E (⊥ c)", "relative_intensity": 12, "raman_active": true, "kinetic_energy": "Sc 59%, Cr 25%"}, {"frequency_cm-1": 295, "symmetry": "E (⊥ c)", "relative_intensity": 0, "raman_active": true, "kinetic_energy": "O 81%"}, {"frequency_cm-1": 338, "symmetry": "E (⊥ c)", "relative_intensity": 7, "raman_active": true, "kinetic_energy": "O 64%, Cr 36%"}, {"frequency_cm-1": 359, "symmetry": "A (∥ c)", "relative_intensity": 16, "raman_active": true, "kinetic_energy": "O 62%, Cr 38%"}, {"frequency_cm-1": 378, "symmetry": "E (⊥ c)", "relative_intensity": 2, "raman_active": true, "kinetic_energy": "Cr 63%, O 22%"}, {"frequency_cm-1": 390, "symmetry": "A (∥ c)", "relative_intensity": 0, "raman_active": true, "kinetic_energy": "Cr 75%"}, {"frequency_cm-1": 406, "symmetry": "A (∥ c)", "relative_intensity": 3, "raman_active": true, "kinetic_energy": "O 96%"}, {"frequency_cm-1": 434, "symmetry": "A (∥ c)", "relative_intensity": 15, "raman_active": true, "kinetic_energy": "O 94%", "motion": "stretches Sc–O"}, {"frequency_cm-1": 462, "symmetry": "E (⊥ c)", "relative_intensity": 100, "raman_active": true, "kinetic_energy": "O 75%, Cr 20%", "motion": "stretches Cr–O and Sc–O"}, {"frequency_cm-1": 495, "symmetry": "E (⊥ c)", "relative_intensity": 13, "raman_active": true, "kinetic_energy": "O 95%"}, {"frequency_cm-1": 515, "symmetry": "A (∥ c)", "relative_intensity": 23, "raman_active": true, "kinetic_energy": "O 91%", "motion": "stretches Cr–O"}, {"frequency_cm-1": 545, "symmetry": "E (⊥ c)", "relative_intensity": 15, "raman_active": true, "kinetic_energy": "O 96%", "motion": "stretches Cr–O"}, {"frequency_cm-1": 575, "symmetry": "A (∥ c)", "relative_intensity": 3, "raman_active": true, "kinetic_energy": "O 99%", "motion": "stretches Sc–O"}, {"frequency_cm-1": 577, "symmetry": "E (⊥ c)", "relative_intensity": 6, "raman_active": true, "kinetic_energy": "O 97%", "motion": "stretches Cr–O"}, {"frequency_cm-1": 693, "symmetry": "A (∥ c)", "relative_intensity": 0, "raman_active": true, "kinetic_energy": "O 100%", "motion": "stretches Cr–O"}]}, "structure": {"cell": {"a": 5.29, "c": 13.541}, "sites": [["Y", "3a", 0, 0, 0], ["Sc", "3a", 0, 0, 0.4866], ["Cr", "3a", 0, 0, 0.2746], ["Cr", "3a", 0, 0, 0.7774], ["O", "9b", 0.0134, 0.3824, 0.5343], ["O", "9b", 0.0201, 0.607, 0.0373]], "relaxed_in": "r²SCAN+U (U = 1 eV on Cr)", "starting_structure": "a calculated one from the Alexandria database"}, "ground_state": {"method": "r²SCAN+U", "program": "dft", "energy_above_hull_meV_per_atom": 63, "magnetic_order": "antiferromagnetic"}, "notes_on_the_results": {"notes": ["Those differ slightly, which adds to the error of any difference between the runs, and can by itself fail a check.", "The field's k-mesh was a little too coarse. So HSE06's response is corrected by half of the change that PBEsol+U shows from that mesh to a converged one, since HSE06's electronic permittivity changed by about that share in our tests. Uncorrected, the mean electronic permittivity is 4.55. In our tests HSE06's electronic permittivity was 5% below the measured one in MnO, and 7 to 25% below PBEsol+U's in four oxides.", "The Born charges, as means over directions and each element's atoms, are 3.94 for Y, 3.81 for Sc, 3.30 for Cr and −2.39 for O. A line's dipole needn't follow from the mean Born charges, since their principal values run from −3.33 to −1.51 for O."]}, "run_times": {"this_property": ["r²SCAN+U finite-difference Γ-point phonons with their ground state (20 atoms, 49 k-points, spin-polarised): 5.9 min on 16 vCPUs (Intel Xeon).", "r²SCAN+U single point with Berry-phase polarisation, 21 runs (20 atoms, 5×5×5 k-mesh, spin-polarised): 14 to 69 s each on 16 vCPUs, summing to 16 min.", "HSE06 single point (20 atoms, 16 k-points, spin-polarised): 28 s on 16 vCPUs (Intel Xeon).", "HSE06 DFPT permittivity and Born charges with their ground state (20 atoms, 16 k-points, spin-polarised): 14 min on 16 vCPUs (Intel Xeon).", "PBEsol+U single point (20 atoms, 49 k-points, spin-polarised): 16 s on 4 vCPUs (Intel Xeon).", "PBEsol+U single point (20 atoms, 196 k-points, spin-polarised): 17 s on 16 vCPUs (Intel Xeon).", "PBEsol+U single point with band energies, 3 runs (20 atoms, 196 k-points, spin-polarised): from 13 s (bands at 15 k-points) to 21 s (bands at 48 k-points) on 16 vCPUs (Intel Xeon), summing to 52 s.", "PBEsol+U DFPT permittivity and Born charges with their ground state (20 atoms, 16 k-points, spin-polarised): 51 s on 16 vCPUs (Intel Xeon).", "PBEsol+U DFPT permittivity and Born charges with their ground state (20 atoms, 64 k-points, further k-points of its own for the field's response, spin-polarised): 36 s on 16 vCPUs (Intel Xeon).", "Together these used 11 vCPU-hours."]}}